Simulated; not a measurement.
{"formula": "La2NiPd", "space_group": "P2_1/m", "property": "Bader charges", "method": {"name": "r²SCAN, with Bader's analysis of the density", "program": "our DFT code", "known_error": "In our tests on over 100 crystals, our DFT code's and VASP's mean charges of an element differed by 0.01 e in the median, and by about 0.3 e at most, in perchlorates, where our DFT code's match a calculation with all the electrons."}, "notes": ["A Bader charge is not an oxidation state: in a salt it's usually smaller, and in an alloy it also counts how the atoms share the space.", "Our own script averages the atoms' charges, and gives any maximum of the density on a bond between two like atoms of a non-metal or metalloid to those atoms.", "Electrons between the atoms, as in an electride, count as an atom's unless the density has a maximum there."], "values": {"mean_charges_e": {"La": 1.26, "Ni": -1.14, "Pd": -1.39}, "mean_basin_volumes_Å3": {"La": 23.7, "Ni": 22.5, "Pd": 26.8}}, "structure": {"cell": {"a": 5.87, "b": 4.472, "c": 7.857, "beta": 110.12}, "sites": [["La", "2e", 0.2271, 0.25, 0.4384], ["La", "2e", 0.2352, 0.25, 0.9278], ["Ni", "2e", 0.6633, 0.25, 0.2917], ["Pd", "2e", 0.6688, 0.25, 0.7902]], "relaxed_in": "r²SCAN", "starting_structure": "a calculated one from the Alexandria database"}, "ground_state": {"method": "r²SCAN", "program": "our DFT code", "energy_above_hull_meV_per_atom": 16, "magnetic_order": "none"}, "run_times": {"this_property": ["Our DFT code, r²SCAN single point with Bader charges (8 atoms, 490 k-points): 20 s on 16 vCPUs (AMD EPYC)."]}}